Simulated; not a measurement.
{"formula": "Pd2OF2", "space_group": "I4_1/amd", "property": "Seebeck coefficient against doping and temperature", "of": {"carriers": "holes"}, "method": {"name": "Boltzmann equation at a constant relaxation time, on HSE06's bands with spin–orbit coupling", "program": "The DFT code and BoltzTraP2 26.3.1", "known_error": "In our only tests with gaps over 1 eV in r²SCAN, on three oxides and TiCoSb, whose gaps reach 2.2 eV, it fell short of all 14 measured coefficients, typically by a third. Our tests had bands that were fitted to HSE06's levels at fewer k-points."}, "notes": ["Each mass is that of one parabolic band with as many holes and the same conductivity or Seebeck coefficient.", "The values without an axis are for grains of all orientations side by side.", "While one sign of carrier conducts, the coefficient depends on how the relaxation time changes with energy, and not on its length. The second set of values has scattering in proportion to the density of states, which in doped crystals missed measurements by more, nearly always falling short, and sometimes had the wrong sign.", "Doping only moves the Fermi level in the static crystal's bands, which is crude at 10²¹ per cm³. Phonon drag and polarons are left out, and whether the crystal can be so doped or so heated isn't calculated.", "The remaining notes are on the crystal's structure and ground state.", "In our tests on compounds of Rh, Ir, Pd, Pt or Au with oxygen or a halogen, the gap in r²SCAN was typically 30 to 50% narrower than HSE06's, which may itself be too wide."], "caution": "Some of these results are doubtful; see the notes after them.", "values": {"net_doping_per_cm3": [1e+18, 1e+19, 1e+20, 1e+21], "seebeck_coefficient_microvolt_per_K": {"300 K": [776, 578, 382, 200], "600 K": [859, 661, 463, 266], "900 K": [886, 687, 489, 290]}, "seebeck_coefficient_with_scattering_by_density_of_states_microvolt_per_K": {"300 K": [694, 496, 301, 127], "600 K": [803, 604, 407, 217], "900 K": [860, 661, 463, 269]}, "seebeck_coefficient_by_axis_microvolt_per_K": {"a": {"300 K": [785, 587, 391, 211], "600 K": [868, 670, 471, 274], "900 K": [891, 693, 494, 295]}, "c": {"300 K": [766, 568, 371, 187], "600 K": [847, 649, 451, 255], "900 K": [877, 679, 480, 282]}}, "conductivity_over_relaxation_time_1e18_per_ohm_m_s": {"300 K": [0.0044, 0.044, 0.44, 4.3], "600 K": [0.0037, 0.037, 0.37, 3.6], "900 K": [0.003, 0.03, 0.3, 2.9]}, "conductivity_over_relaxation_time_by_axis_1e18_per_ohm_m_s": {"a": {"300 K": [0.0035, 0.035, 0.35, 3.5], "600 K": [0.0032, 0.032, 0.32, 3.2], "900 K": [0.0027, 0.027, 0.27, 2.6]}, "c": {"300 K": [0.0061, 0.061, 0.61, 5.8], "600 K": [0.0046, 0.046, 0.46, 4.4], "900 K": [0.0036, 0.036, 0.36, 3.5]}}, "fermi_level_below_the_valence_band_top_eV": {"300 K": [-0.16, -0.1, -0.04, 0.03], "600 K": [-0.39, -0.27, -0.15, -0.03], "900 K": [-0.64, -0.46, -0.28, -0.1]}, "conductivity_mass_in_electron_masses": {"300 K": [6.4, 6.4, 6.4, 6.5], "600 K": [7.7, 7.7, 7.7, 7.9], "900 K": [9.4, 9.4, 9.4, 9.7]}, "seebeck_mass_in_electron_masses": {"300 K": [8.9, 8.9, 9.0, 9.6], "600 K": [8.5, 8.5, 8.5, 8.4], "900 K": [7.0, 6.9, 6.9, 6.8]}, "highest_power_factor_over_relaxation_time_1e10_W_per_m_K2_s": {"300 K": 17, "600 K": 25, "900 K": 25}, "doping_at_that_power_factor_per_cm3": {"300 K": 1e+21, "600 K": 1e+21, "900 K": 1e+21}, "seebeck_coefficient_at_that_power_factor_microvolt_per_K": {"300 K": 200, "600 K": 266, "900 K": 290}, "gap_of_these_bands_eV": 2.87}, "structure": {"origin_choice": 2, "cell": {"a": 6.005, "c": 10.413}, "sites": [["Pd", "8c", 0, 0, 0], ["O", "4a", 0, 0.75, 0.125], ["F", "8e", 0, 0.25, 0.1309]], "relaxed_in": "r²SCAN", "starting_structure": "a calculated one from the Open Quantum Materials Database"}, "ground_state": {"method": "r²SCAN", "program": "dft", "energy_above_hull_meV_per_atom": 109, "magnetic_order": "none"}, "notes_on_the_results": {"notes": ["The holes are so heavy that they may hop rather than move in bands, which the calculation assumes.", "HSE06's levels were calculated at every k-point. A rough fit to them, from r²SCAN's bands, served only to choose the first of those k-points.", "The bands have a gap of 2.87 eV, against a gap of 1.19 eV in r²SCAN with spin–orbit coupling.", "Within 0.3 eV of their top, the valence bands have maxima at Γ (one valley), at Γ (one valley, 0.06 eV lower) and at Γ (one valley, 0.12 eV lower).", "The sums count the calculated bands' states within 1.2 eV of the band edges, with BoltzTraP2's limit on the Fermi function's argument (fd._FD_XMAX) set to 60. For the second set, our script finds the mean squared velocity at each energy in bins of 0.005 meV, on up to eight randomly shifted k-meshes.", "BoltzTraP2 interpolated the bands from 164 k-points that symmetry leaves distinct, and misses further points near the edges by about 1 meV. As a check, the sums were repeated with those further points in the interpolation, with other random shifts. That changes the given tables of Seebeck coefficients and conductivities by 1% or less, with a coefficient's size taken as at least 86 μV/K and at most 500.", "The highest power factor is sought among the dopings of 10¹⁷ to 10²¹ per cm³ that give the coefficient the carriers' own sign, and leave the Fermi level within 0.5 eV of the gap. At 300, 600 and 900 K it is still rising at one of those limits.", "The remaining notes are on the crystal's structure and ground state.", "The crystal's relaxation began in space group Fddd with 10 atoms in the primitive cell, and ended within 0.03 Å of the higher symmetry of space group I4_1/amd."]}, "run_times": {"this_property": ["r²SCAN+SOC single point with band energies, 4 runs (10 atoms, 4×4×4 k-mesh): from 11 s (bands at 71 k-points) to 16 s (bands at 46 k-points) on 16 vCPUs, summing to 54 s.", "Gaussian-process model of a hybrid's correction to the bands, 3 runs: 2 s each on 4 vCPUs (Intel Xeon), summing to 6 s.", "HSE06+SOC single point with band energies, 2 runs (10 atoms, 3×3×3 k-mesh, light settings): 63 s (bands at 18 k-points) and 92 s (bands at 12 k-points) on 16 vCPUs.", "HSE06+SOC single point with band energies, 2 runs (10 atoms, 3×3×3 k-mesh, bands at 94 k-points, light settings): 9.3 to 17 min each on 16 vCPUs (Intel Xeon).", "BoltzTraP2, band interpolation and Boltzmann transport, 2 runs (10 atoms, 14 bands): 28 s (188 irreducible k-points) and 29 s (164 irreducible k-points) on 4 vCPUs (AMD EPYC).", "BoltzTraP2, band interpolation and search for valleys (10 atoms, 14 bands, 164 irreducible k-points): 4 s on 4 vCPUs (AMD EPYC).", "Together these used 8.0 vCPU-hours."]}}